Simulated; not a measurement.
{"formula": "Sr7Zr(BO3)6", "space_group": "R-3", "property": "point defect", "of": {"defect": "Be on B's site"}, "method": {"name": "HSE06 supercell at one k-point, with the atoms held where r²SCAN left them after a search in PBEsol, and corrected for its size", "program": "VASP 6.6.1, with our DFT code for the band gap and the permittivities, and pydefect 0.10.1 for the correction"}, "notes": ["Charges from +1 to −1 were calculated, in a supercell of 64 atoms whose images lie 9.6 Å apart. There, at one mean-value k-point, away from Γ, VASP relaxed eight defect structures with PBEsol, and then, with r²SCAN, the best at each charge that the defect held. A relaxation stops, often at its first step in the second functional, once it is predicted to gain under 4 meV more in the first or 8 meV in the second, and that gain is counted. One that runs out of steps may have up to 50 meV left. The size correction (after Kumagai and Oba) uses a static permittivity of 10.5 to 11.0 by axis.", "This Be has no valence electron left to give once the defect's charge is −1, so at +1 the further holes are on the host's atoms. Only the nearest neighbours are listed, so longer bonds may be left out.", "The remaining notes are on the crystal's structure and ground state.", "The gap in r²SCAN is typically 20 to 30% too narrow, by our tests."], "caution": "Some of these results are doubtful; see the notes after them.", "values": {"host_band_gap_eV": 5.86, "stable_charges": [1, 0, -1], "transition_levels": [{"charges": "+1/0", "above_valence_band_eV": 0.91, "below_conduction_band_eV": 4.95}, {"charges": "0/-1", "above_valence_band_eV": 1.38, "below_conduction_band_eV": 4.48}]}, "structure": {"cell": {"a": 12.511, "c": 9.448}, "sites": [["Sr", "3a", 0, 0, 0], ["Sr", "18f", 0.0415, 0.4618, 0.3177], ["Zr", "3b", 0, 0, 0.5], ["B", "18f", 0.055, 0.1997, 0.2426], ["O", "18f", 0.0093, 0.7441, 0.7973], ["O", "18f", 0.0423, 0.1575, 0.3837], ["O", "18f", 0.0501, 0.8678, 0.1564]], "relaxed_in": "r²SCAN", "starting_structure": "a calculated one from the Materials Cloud three-dimensional crystals database, as copied in the data set Massive Atomic Diversity"}, "ground_state": {"method": "r²SCAN", "program": "our DFT code", "energy_above_hull_meV_per_atom": 0, "magnetic_order": "none"}, "notes_on_the_results": {"notes": ["VASP then ran HSE06 on three of the defect's structures and on the perfect cell, with the atoms held. Those are the states that were stable in r²SCAN or might become so, and the hybrid hasn't tested any other charge. The valence-band top is the perfect cell's highest level, moved by r²SCAN's step from its k-point to the true top, and the gap of 5.9 eV is HSE06's by our DFT code.", "As the Fermi level rises through the gap, the defect's charge goes from +1 to 0, then −1. (+1/0) lies 0.91 eV above the valence-band top and 4.95 eV below the conduction-band bottom. (0/−1) lies 1.38 eV above the valence-band top and 4.48 eV below the conduction-band bottom.", "Counting from the valence-band top, the study from r²SCAN's energies, in the same gap, has (+1/0) at 0.65 eV; (0/−1) at 1.50 eV.", "At a charge of −1, it has 3 O at 1.50 to 1.57 Å, where B had 3 O at 1.36 to 1.41 Å. At a charge of 0, with one unpaired electron and 94% of the atoms' spin on two O, it has 3 O at 1.50 Å, where B had 3 O at 1.36 to 1.41 Å. At a charge of +1, it has 3 O at 1.42 to 1.52 Å, where B had 3 O at 1.36 to 1.41 Å, and two O have formed a bond of 1.57 Å.", "In the study in r²SCAN, the last hole at a charge of +1 is bound hardly more deeply, if at all, than one that traps itself in the perfect crystal, which gains 1.04 eV with its self-interaction avoided. So it may belong or pass to the host, and that charge may not be stable. HSE06 often makes so wide a gap too narrow, by a few tenths of an eV or, in the widest, by over 2 eV, so levels may lie further from one edge or both than is given, and one just inside the true gap may be missed."], "on_the_method": {"known_error": "Only two deep acceptors' levels were checked, which were 0.06 and 0.13 eV deeper than measured."}}, "run_times": {"this_property": ["Our DFT code, r²SCAN single point (32 atoms, 3×3×3 k-mesh): 14 s on 4 vCPUs (AMD EPYC).", "Our DFT code, HSE06 single point with band energies (32 atoms, 3×3×3 k-mesh, bands at 1 k-point): 97 s on 16 vCPUs (AMD EPYC).", "Our DFT code, r²SCAN single point with band energies (32 atoms, 54 k-points, bands at 4 k-points): 9 s on 16 vCPUs (AMD EPYC).", "Our DFT code, r²SCAN DFPT Γ-point phonons, permittivity and Born charges with their ground state (32 atoms, 3×3×3 k-mesh, further k-points of its own for the field's response): 60 s on 16 vCPUs (AMD EPYC).", "pydefect, finite-size charge corrections, 9 runs: 2 to 3 s each on 4 vCPUs (AMD EPYC), summing to 22 s.", "Its runs, timed or not, include those on the perfect crystal, and the semilocal search for the defect's structures."]}}